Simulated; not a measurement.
{"title": "First ligand exchange, on AlN(10-10), with one NH₂ on each top Al and one H on each top N: SiMe₃(NMe₂) binds at N–H and loses NMe₂ as HNMe₂", "sort": "first ligand exchange", "process": "Steps of this sort occur in an inhibitor's adsorption for area-selective deposition. These molecules and this surface are one of many combinations that were calculated for comparison, and need not be a working process.", "equation": "N–H* + SiMe₃(NMe₂) → N–SiMe₃* + HNMe₂", "notation": "A star marks what is bound to the surface. Me is methyl and NMe₂ is dimethylamido.", "surface": "AlN(10-10), with one NH₂ on each top Al and one H on each top N", "molecules": ["SiMe₃(NMe₂), (dimethylamino)trimethylsilane (DMATMS)", "HNMe₂, dimethylamine"], "series": [{"series": "on several surfaces: SiMe₃(NMe₂) binds at X–H and loses NMe₂ as HNMe₂", "what_changes": "the surface", "here": "AlN(10-10), with one NH₂ on each top Al and one H on each top N"}, {"series": "on AlN(10-10), with one NH₂ on each top Al and one H on each top N: a precursor of Si binds at N–H and loses NMe₂ as HNMe₂", "what_changes": "the rest of the precursor", "here": "SiMe₃(NMe₂)"}], "method": {"slab": "The slab was cut from the bulk crystal, with 4 bilayers and the same ending on its back. That and the lowest 2 bilayers are held. The best arrangements from annealing with the learned potential PET-MAD-S were at most 0.01 eV lower in DFT. The cell has r²SCAN+rVV10's own lattice constants. For this record DFT relaxed all but the 72 held atoms of the slab's 144 (Al₄₈N₆₀H₃₆), in a periodic cell of 10.56 by 9.95 Å at 118° (0.93 nm²) that is 32.5 Å high.", "dft": "Plane-wave PAW DFT in our DFT code, with a cutoff of 510 eV (around which the plane waves fade out), the Γ point alone, Gaussian smearing of 0.01 eV and a dipole correction. Each gas is one molecule in a box, at the same cutoff. Structures were converged on r²SCAN+rVV10's own forces, to 0.03 eV/Å unless a doubt says otherwise, by our optimiser, in which a learned potential only chooses the next point. Each energy is then a single point with a search for lower electronic states, magnetic ones included. The values in HSE06-D3(BJ), rev-vdW-DF2, RPBE and ωB97M-V are such single points on r²SCAN+rVV10's structures, and not those methods' own minima or saddles. RPBE has no dispersion term, so can put a state that dispersion binds, as it does a large adsorbed molecule, far too high. The values on a finer k-mesh are single points on the same structures. VASP 6.6.1 repeated r²SCAN+rVV10's single points, with its own PAW datasets and a cutoff of 600 eV.", "search": "Paths were searched with the potential PET-MAD (PET-MAD-S 1.6, learned from r²SCAN without spin), with D3(BJ) added. From 9 choices of reacting atoms it relaxed 224 poses with the bonds half made, tried to climb from 32 of them to saddles, and drove the bonds from 20 other starts, and found 23 paths, repeats included. The choices were of these sorts: at an NH₂ bonded to one Al, with that group's own hydrogen; at an NH bonded to three Al, with that group's own hydrogen; at an NH₂ bonded to one Al, with the proton of a neighbour, an NH₂ bonded to one Al; at an NH bonded to three Al, with the proton of a neighbour, an NH₂ bonded to one Al; at an NH₂ bonded to one Al, with the proton of a neighbour, an NH bonded to three Al; at an NH bonded to three Al, with the proton of a neighbour, an NH bonded to three Al. A second learned potential made 157 further searches for saddles and relaxed 200 poses of the adsorbed gas. 10 of the lowest paths were then tried in DFT. The record gives one that runs downhill from the gas if there is one, and otherwise the lowest, preferring those without side reactions. Each saddle has a negative curvature in DFT, and was followed down on both sides. A lower path, or another reaction altogether, may exist. Any barrier between the gas and the path's start wasn't searched for in DFT.", "zero_point_terms": "They are harmonic, from the vibrations of 11 atoms at and around the reacting bonds, with all the others held. Each is for r²SCAN+rVV10's own states, and needn't suit a method whose value is between others. None is given for a value whose free molecule isn't wholly among those atoms.", "warnings": "The optimiser's points go through the program's interface for dynamics, which can warn of a trajectory's energy whenever the search jumps to an unrelated structure. A real change of electronic state at a given structure shows against its single point, and is then listed as a doubt."}, "known_errors": ["This sort of step missed our check against measurements. Against 4 measured apparent activation energies, of silanes with silica's OH and of water with Al–CH₃, with zero-point terms added, r²SCAN+rVV10 was off by 0.27 eV on average (31% of their mean size), and too low in 2. On the same structures the error was 0.26 eV (30%) in HSE06-D3(BJ), 0.28 eV (33%) in rev-vdW-DF2, 0.48 eV (56%) in RPBE. Of 5 differences over 0.3 eV between those cases, r²SCAN+rVV10 had the right sign in 3, and was off by 0.45 eV (55%) on average. One reference was measured in supercritical CO₂, and one is our slope through two measured rates. No barrier of a metal precursor, or on a nitride, was checked. As a rough test of energies, one molecule's ligand exchanges in r²SCAN+rVV10 released this share of a whole cycle's measured heat, which includes the film's condensation: 72% for Al₂O₃.", "In 97 random steps of this kind, searched with one potential, a second search with twice the tries found a path more than 0.1 eV lower, or one with no barrier, in 16, where barriers averaged 0.9 eV. Three slower ones hadn't ended, and neither search can find a mechanism that wasn't among its routes.", "On our structures, mostly of non-metals, VASP's single points repeated 133 of r²SCAN+rVV10's barriers to 0.008 eV on average (1% of their mean size), and 159 reaction energies to 0.012 eV (1%). A finer k-mesh moved such values by under 0.01 eV on average (under 1%), and by 0.17 eV at most.", "Energies are electronic ones, extrapolated to no smearing, with no zero-point, thermal or entropy terms and no spin–orbit coupling. They hold for this slab and coverage, and the slab's size wasn't varied for this case."], "reacting_bonds": {"site_and_mechanism": "at an NH₂ bonded to one Al, with that group's own hydrogen", "bonds_to_form": ["H105–N159", "Si145–N103"], "bonds_to_break": ["N103–H105"], "bonds_free_to_break_or_stay": ["Si145–N159"]}, "outcome": "One saddle was found on the path.", "values": [{"quantity": "barrier", "definition": "The energy of the saddle less that of the adsorbed complex. The path itself starts 0.04 eV above the latter, and no barrier between those two was calculated.", "eV": {"r²SCAN+rVV10": 1.87, "HSE06-D3(BJ)": 1.88, "rev-vdW-DF2": 1.81, "RPBE": 2.27, "ωB97M-V": 1.98, "r²SCAN+rVV10 on a finer k-mesh": 1.87, "r²SCAN+rVV10 in VASP": 1.87}, "agreement": "The slab's 4 methods with dispersion span 0.17 eV, or 9% of r²SCAN+rVV10's value.", "zero_point_term_to_add_eV": {"r²SCAN+rVV10": -0.1}}, {"quantity": "saddle's energy from the gas", "definition": "The energy of the saddle less that of the reactants apart. It's negative where the saddle lies below the gas's level.", "eV": {"r²SCAN+rVV10": 1.27, "HSE06-D3(BJ)": 1.24, "rev-vdW-DF2": 1.31, "RPBE": 2.63, "ωB97M-V": 1.35, "r²SCAN+rVV10 on a finer k-mesh": 1.28, "r²SCAN+rVV10 in VASP": 1.26}, "agreement": "The slab's 4 methods with dispersion agree on the sign, and span 0.11 eV, or 9% of r²SCAN+rVV10's value. RPBE, without dispersion, has the same sign as r²SCAN+rVV10."}, {"quantity": "reverse barrier", "definition": "The energy of the saddle less that of the path's end.", "eV": {"r²SCAN+rVV10": 1.91, "HSE06-D3(BJ)": 2.01, "rev-vdW-DF2": 1.81, "RPBE": 1.95, "ωB97M-V": 2.06, "r²SCAN+rVV10 on a finer k-mesh": 1.91, "r²SCAN+rVV10 in VASP": 1.92}, "agreement": "The slab's 4 methods with dispersion span 0.25 eV, or 13% of r²SCAN+rVV10's value.", "zero_point_term_to_add_eV": {"r²SCAN+rVV10": -0.12}}, {"quantity": "largest rise", "definition": "Each method's own largest rise from one state to a later one, between the reactants and the products, among the states that it calculated. In r²SCAN+rVV10 it's from the adsorbed complex to the saddle.", "eV": {"r²SCAN+rVV10": 1.87, "HSE06-D3(BJ)": 1.88, "rev-vdW-DF2": 1.81, "RPBE": 2.63, "ωB97M-V": 1.98, "r²SCAN+rVV10 on a finer k-mesh": 1.87, "r²SCAN+rVV10 in VASP": 1.87}, "agreement": "The slab's 4 methods with dispersion span 0.17 eV, or 9% of r²SCAN+rVV10's value.", "zero_point_term_to_add_eV": {"r²SCAN+rVV10": -0.1}}, {"quantity": "adsorption energy", "definition": "The energy of the adsorbed complex less that of the reactants apart. It's negative where the gas binds, before it reacts. Only places near the reacting sites were searched.", "eV": {"r²SCAN+rVV10": -0.6, "HSE06-D3(BJ)": -0.64, "rev-vdW-DF2": -0.5, "RPBE": 0.36, "ωB97M-V": -0.63, "r²SCAN+rVV10 on a finer k-mesh": -0.59, "r²SCAN+rVV10 in VASP": -0.61}, "agreement": "The slab's 4 methods with dispersion agree on the sign, and span 0.14 eV, or 23% of r²SCAN+rVV10's value. RPBE, without dispersion, has the opposite sign to r²SCAN+rVV10."}, {"quantity": "reaction energy", "definition": "The energy of the products apart less that of the reactants apart. It's negative where the step releases energy. The surface after was relaxed from this path's end, and may not be in its lowest form.", "eV": {"r²SCAN+rVV10": -0.23, "HSE06-D3(BJ)": -0.35, "rev-vdW-DF2": -0.14, "RPBE": 0.4, "ωB97M-V": -0.28, "r²SCAN+rVV10 on a finer k-mesh": -0.23, "r²SCAN+rVV10 in VASP": -0.24}, "agreement": "The slab's 4 methods with dispersion agree on the sign, and span 0.21 eV, or 91% of r²SCAN+rVV10's value. RPBE, without dispersion, has the opposite sign to r²SCAN+rVV10."}, {"quantity": "reaction energy before anything leaves", "definition": "The energy of the path's end less that of the reactants apart.", "eV": {"r²SCAN+rVV10": -0.64, "HSE06-D3(BJ)": -0.76, "rev-vdW-DF2": -0.5, "RPBE": 0.68, "ωB97M-V": -0.71, "r²SCAN+rVV10 on a finer k-mesh": -0.63, "r²SCAN+rVV10 in VASP": -0.66}, "agreement": "The slab's 4 methods with dispersion agree on the sign, and span 0.26 eV, or 41% of r²SCAN+rVV10's value. RPBE, without dispersion, has the opposite sign to r²SCAN+rVV10."}, {"quantity": "desorption energy of what leaves", "definition": "The energy of the products apart less that of the path's end. It includes the surface's relaxation afterwards, and no barrier to it was searched for.", "eV": {"r²SCAN+rVV10": 0.41, "HSE06-D3(BJ)": 0.42, "rev-vdW-DF2": 0.36, "RPBE": -0.28, "ωB97M-V": 0.43, "r²SCAN+rVV10 on a finer k-mesh": 0.41, "r²SCAN+rVV10 in VASP": 0.42}, "agreement": "The slab's 4 methods with dispersion agree on the sign, and span 0.07 eV, or 17% of r²SCAN+rVV10's value. RPBE, without dispersion, has the opposite sign to r²SCAN+rVV10."}], "rate_constants": {"about": "log₁₀ of rates in s⁻¹ over one saddle at one site, by harmonic transition-state theory. Each takes its method's energies, and r²SCAN+rVV10's quantum vibrations of the atoms that the zero-point terms cover, with those under 50 cm⁻¹ raised to that. The spread is that of the methods with dispersion. It isn't the whole error, since tunnelling, other paths, anharmonic motion and the other atoms' entropy are left out. None is given where a barrier is too low for the theory, or from a molecule that the method binds by under 3kT. They haven't been checked against measurements, and aren't rates of growth or etching.", "tables": [{"of": "From the adsorbed complex over the saddle. The molecule can desorb instead, so this doesn't rank gases by how readily they react.", "rates": [{"celsius": 100, "log10_per_second": {"r²SCAN+rVV10": -11.2, "HSE06-D3(BJ)": -11.4, "rev-vdW-DF2": -10.5, "RPBE": null, "ωB97M-V": -12.7}, "spread_in_decades": 2.2}, {"celsius": 200, "log10_per_second": {"r²SCAN+rVV10": -6.2, "HSE06-D3(BJ)": -6.3, "rev-vdW-DF2": -5.6, "RPBE": null, "ωB97M-V": -7.4}, "spread_in_decades": 1.8}, {"celsius": 300, "log10_per_second": {"r²SCAN+rVV10": -2.9, "HSE06-D3(BJ)": -3.0, "rev-vdW-DF2": -2.4, "RPBE": null, "ωB97M-V": -3.9}, "spread_in_decades": 1.5}, {"celsius": 400, "log10_per_second": {"r²SCAN+rVV10": -0.5, "HSE06-D3(BJ)": -0.6, "rev-vdW-DF2": -0.1, "RPBE": null, "ωB97M-V": -1.4}, "spread_in_decades": 1.3}]}, {"of": "Backwards from the path's end over the saddle. The molecule can desorb instead, so this doesn't rank gases by how readily they react.", "rates": [{"celsius": 100, "log10_per_second": {"r²SCAN+rVV10": -11.4, "HSE06-D3(BJ)": -12.6, "rev-vdW-DF2": -10.0, "RPBE": null, "ωB97M-V": -13.3}, "spread_in_decades": 3.3}, {"celsius": 200, "log10_per_second": {"r²SCAN+rVV10": -6.2, "HSE06-D3(BJ)": -7.2, "rev-vdW-DF2": -5.1, "RPBE": null, "ωB97M-V": -7.8}, "spread_in_decades": 2.7}, {"celsius": 300, "log10_per_second": {"r²SCAN+rVV10": -2.8, "HSE06-D3(BJ)": -3.7, "rev-vdW-DF2": -2.0, "RPBE": null, "ωB97M-V": -4.1}, "spread_in_decades": 2.1}, {"celsius": 400, "log10_per_second": {"r²SCAN+rVV10": -0.5, "HSE06-D3(BJ)": -1.2, "rev-vdW-DF2": 0.3, "RPBE": null, "ωB97M-V": -1.6}, "spread_in_decades": 1.9}]}]}, "notes": ["A separate search over sites and conformers found no product of this equation alone that lies more than 0.05 eV below this path's."], "states": {"about": "All of these are r²SCAN+rVV10's, unless a key names another method. An atom's number is its place in the cell, and a bonded neighbour is any atom within about 1.3 times the sum of the covalent radii, which at a saddle can be a mere contact. Energies count from the surface before the step, with any arriving gas far away. An imaginary wavenumber is from DFT's curvature along a direction that the optimiser's model gave, so its size is a lower limit. Stiff vibrations are the harmonic ones above 1300 cm⁻¹, of the atoms around the reacting bonds alone. A slab's gap and edges are those of the whole thin slab at its k-points, surface states and underside included, so they aren't the material's own. Where a molecule has no bound empty level, its LUMO is a state of its box. The dipole is the whole cell's, and is positive where its positive end is on top.", "in_order": [{"state": "the surface before the step", "is": "a minimum", "lengths_Å": {"N103–H105": 1.01}, "stiff_vibrations_per_cm": [1579, 3470, 3579], "bonded_neighbours_Å": {"N103": "H105 1.01, H104 1.02, Al87 1.83", "H105": "N103 1.01"}, "bader_charges_e": {"N103": -1.55, "H105": 0.35}, "gap_eV": {"r²SCAN+rVV10": 4.15, "HSE06-D3(BJ)": 4.92}, "band_edges_from_the_vacuum_eV": {"r²SCAN+rVV10": {"highest_filled": -5.27, "lowest_empty": -1.12}, "HSE06-D3(BJ)": {"highest_filled": -5.93, "lowest_empty": -1.01}}, "dipole_e_Å": 0.0}, {"state": "the arriving gas", "is": "a molecule of SiC₅H₁₅N", "lengths_Å": {"Si145–N159": 1.73}, "bonded_neighbours_Å": {"Si145": "N159 1.73, C150 1.87, C146 1.87, C154 1.88", "N159": "C160 1.45, C158 1.45, Si145 1.73"}, "bader_charges_e": {"Si145": 3.02, "N159": -1.51}, "homo_lumo_gap_eV": {"r²SCAN+rVV10": 4.76, "HSE06-D3(BJ)": 5.12}}, {"state": "the adsorbed complex", "is": "a minimum off the path, the lowest that was found with the gas whole, which may lie at another site", "energy_eV": -0.6, "lengths_Å": {"Si145–N159": 1.74, "N159–H105": 2.27, "Si145–H105": 2.98}, "stiff_vibrations_per_cm": [1599, 3427, 3513], "bonded_neighbours_Å": {"H105": "N103 1.02", "Si145": "N159 1.74, C150 1.87, C146 1.87, C154 1.88", "N159": "C158 1.45, C160 1.45, Si145 1.74"}, "bader_charges_e": {"H105": 0.39, "Si145": 3.01, "N159": -1.5, "sum over the atoms from the gas": 0.0}, "gap_eV": {"r²SCAN+rVV10": 4.04, "HSE06-D3(BJ)": 4.77}, "dipole_e_Å": 0.07}, {"state": "the path's start", "is": "a minimum", "energy_eV": -0.56, "lengths_Å": {"H105–N159": 2.26, "Si145–N103": 3.92, "N103–H105": 1.01, "Si145–N159": 1.74}}, {"state": "the saddle", "is": "a saddle", "energy_eV": 1.27, "lengths_Å": {"H105–N159": 1.17, "Si145–N103": 2.23, "N103–H105": 1.44, "Si145–N159": 1.94}, "angles_deg": {"N103–H105–N159": 136, "Si145–N159–H105": 83, "H105–N103–Si145": 67, "N159–Si145–N103": 71}, "imaginary_wavenumber_per_cm": 739, "stiff_vibrations_per_cm": [1617, 1861, 3363], "bonded_neighbours_Å": {"N103": "H104 1.03, Al87 1.84, Si145 2.23", "H105": "N159 1.17", "Si145": "C150 1.88, C146 1.89, C154 1.93, N159 1.94, N103 2.23", "N159": "H105 1.17, C160 1.46, C158 1.47, Si145 1.94"}, "bader_charges_e": {"N103": -1.77, "H105": 0.48, "Si145": 2.94, "N159": -1.36}, "gap_eV": {"r²SCAN+rVV10": 3.75, "HSE06-D3(BJ)": 4.39}, "dipole_e_Å": 0.04}, {"state": "the path's end", "is": "a minimum", "energy_eV": -0.64, "lengths_Å": {"H105–N159": 1.01, "Si145–N103": 1.74, "N103–H105": 3.78, "Si145–N159": 4.42}, "stiff_vibrations_per_cm": [1472, 3433, 3494], "bonded_neighbours_Å": {"N103": "H104 1.02, Si145 1.74, Al87 1.84", "H105": "N159 1.01", "Si145": "N103 1.74, C154 1.87, C150 1.88, C146 1.89", "N159": "H105 1.01, C160 1.45, C158 1.45"}, "bader_charges_e": {"N103": -1.96, "H105": 0.35, "Si145": 3.01, "N159": -1.05}, "gap_eV": {"r²SCAN+rVV10": 4.0, "HSE06-D3(BJ)": 4.82}, "dipole_e_Å": -0.15}, {"state": "the surface after the step", "is": "a minimum", "lengths_Å": {"Si145–N103": 1.73}, "stiff_vibrations_per_cm": [3420], "bonded_neighbours_Å": {"N103": "H104 1.02, Si145 1.73, Al87 1.84", "Si145": "N103 1.73, C154 1.87, C150 1.88, C146 1.89"}, "bader_charges_e": {"N103": -1.97, "Si145": 3.01}, "gap_eV": {"r²SCAN+rVV10": 4.17, "HSE06-D3(BJ)": 4.92}, "band_edges_from_the_vacuum_eV": {"r²SCAN+rVV10": {"highest_filled": -5.43, "lowest_empty": -1.26}, "HSE06-D3(BJ)": {"highest_filled": -6.07, "lowest_empty": -1.15}}, "dipole_e_Å": -0.09}, {"state": "the leaving gas", "is": "a molecule of C₂H₇N", "lengths_Å": {"H105–N159": 1.01}, "stiff_vibrations_per_cm": [1477, 3516], "bonded_neighbours_Å": {"H105": "N159 1.01", "N159": "H105 1.01, C158 1.45, C160 1.45"}, "bader_charges_e": {"H105": 0.34, "N159": -1.03}, "homo_lumo_gap_eV": {"r²SCAN+rVV10": 5.15, "HSE06-D3(BJ)": 5.61}}]}, "structures": {"about": "Positions in Å of the reacting groups and the atoms that hold them, with the vacuum along +z. The slab is periodic in its plane, so two bonded atoms may be printed a cell apart. The minima and saddles are r²SCAN+rVV10's.", "the path's start": "Al87 0.62 8.76 17.55; N103 1.06 8.23 19.23; H104 2.03 8.39 19.49; H105 0.51 8.32 20.08; Si145 -0.31 9.66 22.61; C146 0.88 10.87 21.84; H147 1.02 10.66 20.77; H148 0.48 11.89 21.92; H149 1.86 10.88 22.32; C150 -1.98 9.84 21.81; H151 -2.33 10.87 21.90; H152 -2.75 9.20 22.26; H153 -1.93 9.60 20.74; C154 -0.45 10.01 24.45; H155 -1.14 9.31 24.93; H156 -0.83 11.02 24.64; H157 0.51 9.92 24.95; C158 1.67 7.71 22.43; N159 0.26 8.05 22.30; C160 -0.58 6.91 22.62; H161 2.30 8.55 22.14; H162 1.92 6.87 21.77; H163 1.94 7.42 23.46; H164 -1.63 7.17 22.52; H165 -0.42 6.54 23.65; H166 -0.38 6.08 21.93", "the saddle": "Al87 0.60 8.77 17.61; N103 0.95 8.43 19.38; H104 1.97 8.58 19.42; H105 0.98 7.33 20.30; Si145 0.36 9.02 21.44; C146 1.44 10.57 21.36; H147 1.53 10.98 20.36; H148 0.97 11.32 22.00; H149 2.44 10.41 21.78; C150 -1.42 9.34 20.98; H151 -1.67 10.31 21.44; H152 -2.11 8.61 21.41; H153 -1.62 9.41 19.91; C154 0.12 9.03 23.36; H155 -0.60 8.29 23.71; H156 -0.26 10.01 23.68; H157 1.05 8.87 23.92; C158 2.45 7.12 21.84; N159 1.04 7.21 21.46; C160 0.24 6.16 22.10; H161 3.04 7.80 21.22; H162 2.82 6.10 21.67; H163 2.59 7.37 22.90; H164 -0.81 6.26 21.81; H165 0.31 6.22 23.19; H166 0.59 5.18 21.77", "the path's end": "Al87 0.61 8.79 17.58; N103 0.96 8.46 19.36; H104 1.94 8.19 19.46; H105 -0.23 5.14 20.71; Si145 0.52 9.20 20.88; C146 1.27 10.91 21.15; H147 1.24 11.56 20.28; H148 0.71 11.42 21.95; H149 2.31 10.86 21.49; C150 -1.34 9.41 21.03; H151 -1.57 10.22 21.72; H152 -1.81 8.50 21.41; H153 -1.82 9.65 20.08; C154 1.14 8.13 22.28; H155 0.61 7.17 22.30; H156 0.98 8.62 23.24; H157 2.21 7.93 22.18; C158 0.86 4.38 22.26; N159 -0.35 4.94 21.70; C160 -1.51 4.10 21.90; H161 1.72 5.02 22.03; H162 1.08 3.35 21.91; H163 0.77 4.34 23.35; H164 -2.36 4.50 21.36; H165 -1.76 4.07 22.96; H166 -1.37 3.05 21.58"}, "run_times": ["search for the step's paths with the learned potential PET-MAD and D3(BJ) (166 atoms): 5,903 s on 16 vCPUs (AMD EPYC).", "first guesses at the step's saddles with the learned potential PET-MAD and D3(BJ) (166 atoms): 583 s on 16 vCPUs (AMD EPYC).", "searches for saddles and their ends with a learned potential, and not DFT, 3 runs (166 atoms): 45 to 342 s each on one shared H100.", "relaxations with a learned potential, and not DFT, 2 runs (156 to 166 atoms): 25 to 50 s each on one shared H100.", "checks of the proposed structures with the learned potential PET-MAD and D3(BJ), 2 runs (166 atoms): 149 to 281 s each on 8 vCPUs (AMD EPYC).", "r²SCAN+rVV10 relaxation in our DFT code, with the learned potential PET-MAD choosing the steps, 10 runs (144 to 166 atoms): 35 to 93 s each on 16 vCPUs (AMD EPYC, Intel Xeon).", "r²SCAN+rVV10 single point in our DFT code, with a search for lower electronic states, 14 runs (144 to 166 atoms): 50 to 96 s each on 16 vCPUs (AMD EPYC, Intel Xeon).", "r²SCAN+rVV10 relaxation of a molecule in our DFT code, with the learned potential PET-MAD choosing the steps, 3 runs (10 to 22 atoms): 27 to 40 s each on 8 vCPUs (AMD EPYC).", "r²SCAN+rVV10 single point of a molecule in our DFT code, with a search for lower electronic states, 5 runs (10 to 22 atoms): 24 to 40 s each on 8 vCPUs (AMD EPYC).", "r²SCAN+rVV10 search for saddles and their ends in our DFT code, with the learned potential PET-MAD choosing the steps (166 atoms): 5,562 s on 16 vCPUs (AMD EPYC).", "search for the lowest product with the learned potential PET-MAD and D3(BJ) (166 atoms): 1,093 s on 16 vCPUs (AMD EPYC).", "rev-vdW-DF2 single point of a molecule in our DFT code, with a search for lower electronic states, 2 runs (10 to 22 atoms): 20 to 24 s each on 8 vCPUs (AMD EPYC).", "RPBE single point of a molecule in our DFT code, with a search for lower electronic states, 2 runs (10 to 22 atoms): 12 to 21 s each on 8 vCPUs (AMD EPYC).", "HSE06-D3(BJ) single point of a molecule in our DFT code, with a search for lower electronic states (22 atoms): 12 s on one H200.", "ωB97M-V single point of a molecule in our DFT code, with a search for lower electronic states (22 atoms): 13 s on one H200.", "HSE06-D3(BJ) single point of a molecule in our DFT code, with a search for lower electronic states (10 atoms): 24 s on 8 vCPUs (AMD EPYC).", "ωB97M-V single point of a molecule in our DFT code, with a search for lower electronic states (10 atoms): 56 s on 8 vCPUs (AMD EPYC).", "rev-vdW-DF2 single point in our DFT code, with a search for lower electronic states (144 atoms): 39 s on 16 vCPUs (AMD EPYC).", "RPBE single point in our DFT code, with a search for lower electronic states (144 atoms): 25 s on 16 vCPUs (AMD EPYC).", "HSE06-D3(BJ) single point in our DFT code, with a search for lower electronic states (144 atoms): 16 s on one H200.", "ωB97M-V single point in our DFT code, with a search for lower electronic states (144 atoms): 25 s on one H200.", "rev-vdW-DF2 single points on 4 structures in our DFT code, with a search for lower electronic states (166 atoms): 191 s on 16 vCPUs (AMD EPYC).", "RPBE single points on 4 structures in our DFT code, with a search for lower electronic states (166 atoms): 120 s on 16 vCPUs (AMD EPYC).", "HSE06-D3(BJ) single points on 4 structures in our DFT code, with a search for lower electronic states (166 atoms): 64 s on one H200.", "ωB97M-V single points on 4 structures in our DFT code, with a search for lower electronic states (166 atoms): 92 s on one H200.", "r²SCAN+rVV10 single points on 4 structures in our DFT code, with a search for lower electronic states (166 atoms): 530 s on 16 vCPUs (AMD EPYC).", "r²SCAN+rVV10 force constants by finite differences in our DFT code, 5 runs (144 to 166 atoms): 134 to 516 s each on 16 vCPUs (AMD EPYC).", "r²SCAN+rVV10 force constants by finite differences in our DFT code, 2 runs (10 to 22 atoms): 82 to 260 s each on 8 vCPUs (AMD EPYC)."]}